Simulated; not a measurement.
{"formula": "Li2PuAt6", "space_group": "P-31m", "property": "electric field gradients and quadrupole couplings", "method": {"name": "r²SCAN+rVV10", "program": "dft", "known_error": "In our tests on 74 crystals, none a known magnet or with a U, 83 quadrupole couplings lay typically 10% from the measured ones, but small ones can be far off, and in four salts with nearly degenerate d orbitals Fe's Mössbauer splittings were mostly 1.6 to 3 times too large."}, "notes": ["The gradients are for atoms at rest. Vzz is the tensor's principal value of largest size.", "Spin–orbit coupling is left out, which can move the gradients at and beside Pu and At. In our tests it moved some heavy elements' by next to nothing, and Bi's in Bi₂Se₃ by over half.", "We haven't compared a gradient at At with measurement, so the known error doesn't cover it.", "The remaining notes are on the crystal's structure and ground state.", "Nearly all the compounds of At from which the hull is built are copies of like elements' compounds, so a missing competing phase is likelier than usual.", "Spin–orbit coupling, left out unless a result names it, is strong in At. In our r²SCAN tests it raised four astatides' formation energies by 0.2 eV per At atom, lowered KAtF₄'s by as much, and narrowed the astatides' gaps by up to 0.9 eV.", "A partly filled 5f shell has several states in r²SCAN, and a calculation can end in one that is up to 0.1 eV per atom above the lowest, with another gap and another ranking of the magnetic orders.", "The ground state's band edges weren't searched for again with spin–orbit coupling, so its gap with that may be too wide. The ground state's two gaps alone don't show whether spin–orbit coupling has inverted the bands.", "With spin–orbit coupling a gap in r²SCAN+rVV10 is usually too narrow, unless the bands are inverted, so it needn't be nearer the real one than the gap without.", "r²SCAN+rVV10 can choose the wrong magnetic order, or give one to a crystal that really has none."], "caution": "The crystal's structure or ground state is in some doubt; see the notes after the results.", "structure": {"cell": {"a": 7.525, "c": 7.065}, "sites": [["Li", "2c", "1/3", "2/3", 0], ["Pu", "1a", 0, 0, 0], ["At", "6k", 0.3359, 0, 0.2541]], "relaxed_in": "r²SCAN+rVV10", "starting_structure": "a guess, made by putting other elements into a structure that a learned potential had relaxed, and scaling its cell"}, "values": {"sites": {"Li": {"Vzz_1e21_V_per_m2": 0.0}, "Pu": {"Vzz_1e21_V_per_m2": null}, "At": {"Vzz_1e21_V_per_m2": 31.7, "asymmetry": 0.16}}}, "ground_state": {"method": "r²SCAN+rVV10", "program": "dft", "energy_above_hull_meV_per_atom": 18, "magnetic_order": "antiferromagnetic"}, "notes_on_the_results": {"notes": ["In 10²¹ V/m², Vzz comes out as −10.2 (asymmetry 0.61) at Pu. That isn't given as a value, since the f shell may be partly filled, and this calculation can't be relied on for which of its orbitals are filled.", "At Li, Vzz is under 0.005 in size, and is counted as zero.", "The gradients are those of the magnetic state, whose order, uneven filling of the orbitals or slight distortion can give a site a gradient or an asymmetry that the structure's symmetry forbids. Where it makes a site's atoms differ, the largest is given. Vzz runs from +21.7 to +31.7 at At.", "The remaining notes are on the crystal's structure and ground state.", "The ground state's moments on plutonium are the spins alone, without the orbital moments that spin–orbit coupling brings. The real moments on plutonium, and their order, may be quite different, or they may vanish.", "In its magnetic order, a distortion strains the crystal by up to 0.8% and shifts atoms by up to 0.02 Å, which is averaged out in the structure that is given.", "In r²SCAN+rVV10, a gap as narrow as this crystal's is often half the real one, or less."]}, "run_times": {"this_property": ["r²SCAN+rVV10 single point with electric field gradients (18 atoms, 60 k-points, spin-polarised): 3.5 min on 16 vCPUs (Intel Xeon)."]}}